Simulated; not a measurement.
{"formula": "BaZnSi", "space_group": "P6_3/mmc", "property": "relaxed structure and formation energy", "method": {"name": "r²SCAN", "program": "dft", "known_error": "On alloys and other crystals with few anions or none in our tests, it missed measured formation enthalpies by 0.05 eV per atom and volumes by 1.5% on average."}, "notes": ["A learned potential took the relaxation's first steps, and DFT finished it. No distortion of lower symmetry was looked for, except any that an order of spins or orbitals brings, so the crystal may be unstable against one.", "The hull is built from a list of measured and predicted phases of these elements, in the same method. Most of those were relaxed by a learned potential and then loosely by DFT, which in a few left the potential's cell as it was.", "The states at the Fermi level are averaged over about 0.1 eV.", "The formation energy is relative to bcc Ba, hcp Zn and diamond Si."], "values": {"formation_energy_eV_per_atom": -0.468, "energy_above_hull_meV_per_atom": 0, "cohesive_energy_eV_per_atom": 3.19, "band_gap_eV": 0.0, "states_at_fermi_level_per_eV_per_atom": 0.22, "unenhanced_sommerfeld_coefficient_mJ_per_K2_per_mol_of_atoms": 0.51, "density_g_per_cm3": 4.75, "volume_Å3_per_atom": 26.89, "magnetic_order": "none", "dimensions_of_bonding": 3, "is_polar": false, "nearest_neighbours_Å": {"Zn–Si": 2.51, "Ba–Zn": 3.52}, "neighbours": {"Ba": "6 Zn at 3.52 Å and 6 Si at 3.52 Å", "Zn": "3 Si at 2.51 Å and 6 Ba at 3.52 Å", "Si": "3 Zn at 2.51 Å and 6 Ba at 3.52 Å"}, "lowest_mixture_of_other_formulas": [{"formula": "Ba3ZnSi3", "space_group": "Imm2", "share_of_atoms": 0.412, "formation_energy_eV_per_atom": -0.492, "structure_is_from": "Alexandria"}, {"formula": "Ba3Zn2Si4", "space_group": "C2/m", "share_of_atoms": 0.353, "formation_energy_eV_per_atom": -0.494, "structure_is_from": "Alexandria"}, {"formula": "BaZn5", "space_group": "Cmcm", "share_of_atoms": 0.235, "formation_energy_eV_per_atom": -0.26, "structure_is_from": "the Materials Project"}], "energy_above_that_mixture_meV_per_atom": -30}, "measured": ["Measured at an unlisted temperature: a = 4.387 Å and c = 9.683 Å (Merlo et al., Journal of the Less-Common Metals 171, 329, 1991; COD 1527803). The relaxed volume is 0.1% smaller.", "Measured: volume 26.90 Å³/atom (diffraction)."], "structure": {"cell": {"a": 4.349, "c": 9.848}, "sites": [["Ba", "2a", 0, 0, 0], ["Zn", "2c", "1/3", "2/3", 0.25], ["Si", "2d", "1/3", "2/3", 0.75]], "relaxed_in": "r²SCAN", "before_relaxation": {"source": "a measured one from the Crystallography Open Database", "space_group": "P6_3/mmc", "cell": {"a": 4.387, "c": 9.683}, "sites": [["Ba", "2a", 0, 0, 0], ["Zn", "2c", "1/3", "2/3", 0.25], ["Si", "2d", "1/3", "2/3", 0.75]]}}, "notes_on_the_results": {"notes": ["Learned potentials relaxed some other structures of this formula and put them higher, and DFT didn't calculate them. The nearest is in space group P4/nmm, and is estimated to lie about 70 meV per atom higher.", "The relaxed crystal is itself among the listed phases, one from the Materials Project, and the Materials Project or the COD lists a sample in its space group.", "No lower state came from starting with parallel spins.", "Its electrons could fill whole bands, but these overlap the next by at least 0.78 eV."]}, "run_times": {"relaxation_and_ground_state": ["r²SCAN single point, 5 runs (6 atoms): from 3 s (256 k-points, light settings) to 17 s (256 k-points, spin-polarised, light settings) on 4 vCPUs, summing to 45 s.", "r²SCAN relaxation (6 atoms, 324 k-points, 4 steps): 11 s on 4 vCPUs (AMD EPYC).", "r²SCAN single point with band energies (6 atoms, 324 k-points, bands at 128 k-points): 11 s on 4 vCPUs (AMD EPYC).", "Together these used 4.5 vCPU-minutes."]}}